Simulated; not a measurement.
{"formula": "Li2MgSiSe4", "space_group": "Pmn2_1", "property": "orbital make-up of the electronic states", "method": {"name": "r²SCAN, with Löwdin's projections of the states", "program": "our DFT code", "known_error": "In our tests on 61 crystals, our DFT code and VASP agreed within 0.05 eV on a centre and 1 point on a share nine times in ten, but another choice of orbitals often changes a share by 10 to 60% of itself, and typically moves a centre by 0.1 eV, or by 0.3 for an early metal's d and 0.7 for a metal's p."}, "notes": ["Our DFT code projects the states on free atoms' orbitals, made orthogonal by Löwdin's method, and our own script averages over energy, so counts and shares are approximate.", "A shell's centre is the mean energy of the middle 80% of its filled states, over all its element's atoms, and its marks are the means around their 10% and 90% points. Its count includes its share of the bonds, so a formally empty shell has one too.", "Energies are from the valence-band top, and states are counted down to −17 eV. A shell may have gaps between its marks, so its centre is a mean and needn't be a level. Weight in a distant band can pull a mark far out, and the centre too.", "The shares of the highest filled and the lowest empty state are means over any states that are degenerate with them. Those within 0.3 eV can differ, since a flatter band nearby can outweigh that state.", "These states are calculated without spin–orbit coupling, which would split Se 4p.", "The remaining notes are on the crystal's structure and ground state.", "The gap in r²SCAN is typically 20 to 30% too narrow, by our tests."], "caution": "Some of these results are doubtful; see the notes after them.", "values": {"filled_shells": {"Si 3p": {"electrons_per_atom": 2.2, "centre_eV": null, "lower_mark_eV": null, "upper_mark_eV": -2.7}, "Se 4p": {"electrons_per_atom": 5.0, "centre_eV": -1.73, "lower_mark_eV": -4.1, "upper_mark_eV": -0.4}}, "shares_within_0.3_eV_of_the_valence_band_top_percent": {"Se 4p": 98, "the rest": 2}, "shares_within_0.3_eV_of_the_conduction_band_bottom_percent": {"Se 4p": 36, "Si 3p": 6, "the rest": 58}, "shares_of_the_highest_filled_state_percent": {"Se 4p": 99, "the rest": 1}, "shares_of_the_lowest_empty_state_percent": {"Se 4p": 18, "Si 3p": 4, "the rest": 78}}, "structure": {"cell": {"a": 7.969, "b": 7.171, "c": 6.613}, "sites": [["Li", "4b", 0.2445, 0.1715, 0], ["Mg", "2a", 0, 0.3557, 0.495], ["Si", "2a", 0, 0.6724, 1.0002], ["Se", "2a", 0, 0.373, 0.8878], ["Se", "2a", 0, 0.6841, 0.3444], ["Se", "4b", 0.2311, 0.8287, 0.8854]], "relaxed_in": "r²SCAN", "starting_structure": "a calculated one from the Alexandria database"}, "ground_state": {"method": "r²SCAN", "program": "our DFT code", "energy_above_hull_meV_per_atom": 0, "magnetic_order": "none"}, "notes_on_the_results": {"notes": ["Part of Si 3p lies far down, among the s bands, which pull its lower mark down to −12.1 eV, and can pull its centre too, which comes out at −5.57 eV, so neither is given as a value.", "The rest of the states lies in shells that aren't named, such as most elements' outer s, or in no orbital, as between the atoms. At the conduction-band bottom it is so large that the named shells are a poor description. Most metals' empty p shells aren't projected on, so their neighbours' counts and shares take in part of that weight."]}, "run_times": {"this_property": ["Our DFT code, r²SCAN single point with density of states (16 atoms, 4×4×4 k-mesh, 504-point k-mesh for the density of states): 1.7 min on 16 vCPUs (Intel Xeon)."]}}